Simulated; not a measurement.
{"formula": "Ge3Sb4O12", "space_group": "I-43d", "property": "dielectric response", "method": {"name": "r²SCAN perturbation theory, at 0 K", "program": "dft", "known_error": "In our tests against measurements, in r²SCAN, electronic permittivities of main-group and closed-shell compounds were typically 4% too high (65 crystals), and static ones under 20 were 4% off (85, mostly measured at room temperature)."}, "notes": ["The indices and the reflectance, at normal incidence, hold well below the gap and above the vibrations, and the polarisability is by Clausius and Mossotti's relation.", "Tensors have x along a and y in the plane of a and b, and a Born tensor is that of the atom at its site's listed position, with a row for each direction of the field.", "The listed frequencies are harmonic, at Γ and transverse, with each degenerate set given once. Stability away from Γ wasn't calculated.", "The static permittivity is for a cell that keeps its shape, so it leaves out any part from a piezoelectric strain.", "The values leave out spin–orbit coupling.", "The remaining notes are on the crystal's structure and ground state.", "The gap in r²SCAN is typically 20 to 30% too narrow, by our tests."], "structure": {"cell": {"a": 10.553}, "sites": [["Ge", "12a", 0.375, 0, 0.25], ["Sb", "16c", 0.0979, 0.0979, 0.0979], ["O", "48e", 0.0337, 0.1189, 0.6786]], "relaxed_in": "r²SCAN", "starting_structure": "a calculated one from the Materials Project"}, "values": {"static_permittivity": 10.8, "electronic_permittivity": 3.87, "ionic_permittivity": 6.97, "refractive_index": 1.97, "principal_refractive_indices": [1.968, 1.968, 1.968], "birefringence": 0.0, "reflectance_below_the_gap": 0.106, "electronic_polarisability_Å3_per_formula_unit": 34.3, "static_permittivity_tensor": [[10.8, 0, 0], [0, 10.8, 0], [0, 0, 10.8]], "electronic_permittivity_tensor": [[3.87, 0, 0], [0, 3.87, 0], [0, 0, 3.87]], "born_charges_e": [{"site": "Ge", "mean": 3.78, "tensor": [[3.76, 0, 0], [0, 3.8, -0.26], [0, 0.26, 3.8]]}, {"site": "Sb", "mean": 3.84, "tensor": [[3.84, -0.38, -0.42], [-0.42, 3.84, -0.38], [-0.38, -0.42, 3.84]]}, {"site": "O", "mean": -2.23, "tensor": [[-3.1, 0.67, -0.51], [0.19, -2.25, 0.36], [-0.8, 0.63, -1.32]]}], "infrared_active_frequencies_cm-1": [73, 120, 129, 160, 202, 243, 276, 305, 379, 411, 454, 725, 746, 814], "permittivity_that_each_adds": [0.71, 0.09, 0.02, 1.97, 0.57, 0.04, 0.27, 0.35, 1.89, 0.08, 0.04, 0.25, 0.63, 0.06], "other_optical_frequencies_cm-1": [66, 86, 102, 107, 111, 119, 133, 150, 161, 176, 180, 210, 238, 250, 262, 283, 300, 333, 376, 385, 387, 403, 411, 417, 465, 737, 744, 791, 835, 843, 847, 849], "highest_polar_longitudinal_frequency_cm-1": 856}, "ground_state": {"method": "r²SCAN", "program": "dft", "energy_above_hull_meV_per_atom": 8, "magnetic_order": "none"}, "notes_on_the_results": {"notes": ["Of the 6.97 that the ions add to the mean permittivity, 1.97 comes from the vibration at 160 cm⁻¹ (kinetic energy 43% O, 35% Sb and 21% Ge), 1.89 from that at 379 cm⁻¹ (79% O and 17% Ge) and 0.71 from that at 73 cm⁻¹ (55% Sb, 23% Ge and 21% O). The polar vibrations' mean frequency, weighted by what each adds and taken over inverse squares, is 165 cm⁻¹.", "The lowest optical vibration's kinetic energy is 60% Sb, 26% O and 14% Ge, and the highest one's 97% O."]}, "run_times": {"this_property": ["r²SCAN DFPT Γ-point phonons, permittivity and Born charges with their ground state (38 atoms, 3×3×3 k-mesh, further k-points of its own for the field's response): 1.9 min on 16 vCPUs (AMD EPYC)."]}}